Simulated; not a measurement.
{"formula": "Li6Br5Cl", "space_group": "C2/m", "property": "effective masses", "method": {"name": "r²SCAN without spin–orbit coupling or phonons, as the bare bands' conductivity masses, averaged over each edge's carriers at 300 K", "program": "The DFT code and BoltzTraP2 26.3.1", "known_error": "In our tests against HSE06 with spin–orbit coupling, r²SCAN's mean masses were 8% off for the electrons of 12 semiconductors and 13% off for the holes of nine, which were mostly too light."}, "notes": ["A carrier's mass is the harmonic mean over directions.", "The distance to the next band is the least at one k-point, among the states within 0.1 eV of the edge.", "Coordinates of k are in the reciprocal axes of the conventional cell.", "The remaining notes are on the crystal's structure and ground state.", "The gap of a halide in r²SCAN is typically 25 to 35% too narrow, by our tests."], "values": {"electron_mass_mₑ": 0.39, "electron_density_of_states_mass_mₑ": 0.39, "effective_density_of_conduction_states_at_300_K_per_cm3": 6e+18, "conduction_bottom_at": "Γ", "distance_to_the_next_conduction_band_eV": 0.47, "hole_mass_mₑ": 1.7, "hole_masses_by_direction_mₑ": {"at 12° from the normal to the bc plane": 1.1, "along b": 2.1, "at 12° from c": 2.4}, "hole_density_of_states_mass_mₑ": 5.6, "effective_density_of_valence_states_at_300_K_per_cm3": 3.3e+20, "valence_top_at": "zone-boundary point k = (0, 1, 0)", "distance_to_the_next_valence_band_eV": 0.0}, "structure": {"cell": {"a": 6.643, "b": 11.509, "c": 6.639, "beta": 109.46}, "sites": [["Li", "4i", 0.2597, 0, 0.7446], ["Li", "8j", 0.2427, 0.3391, 0.7456], ["Br", "2a", 0, 0, 0], ["Br", "4g", 0, 0.3342, 0], ["Br", "4h", 0, 0.167, 0.5], ["Cl", "2d", 0, 0.5, 0.5]], "relaxed_in": "r²SCAN", "starting_structure": "a calculated one from the Alexandria database"}, "ground_state": {"method": "r²SCAN", "program": "dft", "energy_above_hull_meV_per_atom": 11, "magnetic_order": "none"}, "notes_on_the_results": {"notes": ["The valence band comes within 0.02 eV of its top at Γ too."]}, "run_times": {"this_property": ["r²SCAN single point with band energies, 5 runs (12 atoms, 36 k-points): from 5 s (bands at 320 k-points) to 15 s (bands at 264 k-points) on 16 vCPUs, summing to 49 s.", "BoltzTraP2, band interpolation and Boltzmann transport (12 atoms, 6 bands, 598 irreducible k-points): 6 s on 4 vCPUs (Intel Xeon).", "Together these used 13 vCPU-minutes."]}}